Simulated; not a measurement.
{"formula": "Rb3Ti3O(PO4)3(P2O7)", "space_group": "Pca2_1", "property": "relaxed structure and ground state", "method": {"name": "PBEsol", "program": "VASP 6.6.1", "in_general": "The crystal is relaxed with density functional theory in VASP, a plane-wave PAW code, using PBEsol, a GGA functional, with spin. DFT starts from a learned potential's guess (PET-MAD or PET-OMat) where that lies near the starting structure, and from the starting structure too where the guess goes far. A few collinear magnetic orders are tried wherever a moment survives, and the relaxation keeps the starting symmetry unless such an order lowers it. All this is at 0 K, for perfectly ordered crystals, without zero-point energy, spin–orbit coupling, a Hubbard U or long-range dispersion forces. VASP gives the energies, forces and stresses, and our own optimiser moves the atoms and the cell, with the stress corrected for the finite cutoff."}, "structure": {"cell": {"a": 18.384, "b": 6.317, "c": 14.86}, "sites": [["Rb", "4a", 0.1482, 0.1293, 0], ["Rb", "4a", 0.1524, 0.1274, 0.5537], ["Rb", "4a", 0.1768, 0.1492, 0.2787], ["Ti", "4a", 0.0445, 0.7459, 0.1531], ["Ti", "4a", 0.0515, 0.7455, 0.3902], ["Ti", "4a", 0.1474, 0.7509, 0.7813], ["P", "4a", 0.0023, 0.2454, 0.4209], ["P", "4a", 0.0102, 0.7548, 0.6237], ["P", "4a", 0.102, 0.2517, 0.7778], ["P", "4a", 0.2224, 0.639, 0.1288], ["P", "4a", 0.2269, 0.641, 0.4374], ["O", "4a", 0.0169, 0.763, 0.0206], ["O", "4a", 0.0292, 0.7627, 0.5236], ["O", "4a", 0.0351, 0.4439, 0.1459], ["O", "4a", 0.0404, 0.058, 0.1489], ["O", "4a", 0.048, 0.4435, 0.3989], ["O", "4a", 0.0519, 0.0572, 0.3954], ["O", "4a", 0.0534, 0.2487, 0.8622], ["O", "4a", 0.059, 0.2465, 0.6894], ["O", "4a", 0.0673, 0.7599, 0.8629], ["O", "4a", 0.0695, 0.7479, 0.2701], ["O", "4a", 0.0817, 0.7625, 0.679], ["O", "4a", 0.1476, 0.7473, 0.1182], ["O", "4a", 0.15, 0.4518, 0.7797], ["O", "4a", 0.1551, 0.0624, 0.781], ["O", "4a", 0.1555, 0.7536, 0.4122], ["O", "4a", 0.211, 0.7562, 0.8879], ["O", "4a", 0.2213, 0.4024, 0.1314], ["O", "4a", 0.2273, 0.4047, 0.4323], ["O", "4a", 0.2341, 0.7238, 0.5407], ["O", "4a", 0.2352, 0.7526, 0.7044]], "relaxed_in": "PBEsol", "starting_structure": "a measured one from the Crystallography Open Database", "before_relaxation": {"space_group": "Pca2_1", "cell": {"a": 18.281, "b": 6.293, "c": 14.773}, "sites": [["Rb", "4a", 0.1493, 0.1345, 0], ["Rb", "4a", 0.1544, 0.1315, 0.5541], ["Rb", "4a", 0.1751, 0.1556, 0.2783], ["Ti", "4a", 0.0444, 0.7429, 0.1531], ["Ti", "4a", 0.051, 0.7427, 0.3904], ["Ti", "4a", 0.1474, 0.7527, 0.7808], ["P", "4a", 0.0018, 0.246, 0.4208], ["P", "4a", 0.0098, 0.7555, 0.6241], ["P", "4a", 0.1029, 0.2556, 0.7772], ["P", "4a", 0.2228, 0.645, 0.1281], ["P", "4a", 0.2265, 0.6449, 0.4366], ["O", "4a", 0.0163, 0.7577, 0.0199], ["O", "4a", 0.0284, 0.7577, 0.5237], ["O", "4a", 0.0357, 0.4382, 0.1477], ["O", "4a", 0.0393, 0.0532, 0.1478], ["O", "4a", 0.0494, 0.4421, 0.396], ["O", "4a", 0.0506, 0.0568, 0.396], ["O", "4a", 0.054, 0.2557, 0.8624], ["O", "4a", 0.0594, 0.2524, 0.6902], ["O", "4a", 0.0672, 0.7606, 0.862], ["O", "4a", 0.071, 0.748, 0.269], ["O", "4a", 0.0819, 0.7624, 0.6776], ["O", "4a", 0.1481, 0.7482, 0.1167], ["O", "4a", 0.1518, 0.4552, 0.78], ["O", "4a", 0.1548, 0.0643, 0.7798], ["O", "4a", 0.1546, 0.7575, 0.4126], ["O", "4a", 0.2128, 0.7625, 0.887], ["O", "4a", 0.2221, 0.4075, 0.1323], ["O", "4a", 0.2277, 0.4116, 0.4312], ["O", "4a", 0.2347, 0.7253, 0.5399], ["O", "4a", 0.2357, 0.7586, 0.7039]]}}, "values": {"volume_Å3_per_atom": 13.92, "density_g_per_cm3": 3.37, "formation_energy_eV_per_atom": -2.618, "band_gap_eV": 2.74, "least_direct_gap_eV": 2.79, "magnetic_order": "none"}, "measured": ["The calculation began from the structure of COD 2010096 (Duhlev, Acta Crystallographica Section C, 1994, doi:10.1107/S010827019400079X)."], "notes_on_the_results": {"notes": ["Relaxed Rb₃Ti₃O(PO₄)₃(P₂O₇): space group Pca2_1, 124 atoms in the primitive cell, 13.92 Å³ per atom, 3.37 g/cm³", "Neighbours: Rb1 has 11 O at 2.79 to 3.44 Å [1 more O at 3.60 Å]. Rb2 has 10 O at 2.75 to 3.40 Å [2 more O at 3.60 Å]. Rb3 has 12 O at 2.83 to 3.71 Å [1 more O at 3.76 Å]. Ti1, Ti2 and Ti3 have 6 O at 1.80 to 2.03 Å [TiO₆ octahedron, uneven bonds, angles 85 to 95°]. P1, P2, P3, P4 and P5 have 4 O at 1.49 to 1.63 Å. O1, O2, O4, O6 and O15 have 1 P at 1.53 to 1.55 Å, 1 Ti at 1.94 to 2.03 Å (P–O–Ti 141 to 175°) and 2 Rb at 2.93 to 3.36 Å. O3, O9 and O13 have 1 P at 1.54 Å and 1 Ti at 1.89 to 1.92 Å (P–O–Ti 144 to 174°). O5 has 1 P at 1.54 Å, 1 Ti at 1.91 Å (P–O–Ti 147°) and 2 Rb at 3.50 and 3.60 Å. O7, O8 and O12 have 1 P at 1.53 to 1.55 Å, 1 Ti at 1.96 to 1.98 Å (P–O–Ti 137 to 146°) and 1 Rb at 2.75 to 2.98 Å. O10 has 2 Ti at 1.80 and 1.81 Å (155° apart) and 1 Rb at 3.21 Å. O11, O16 and O20 have 1 P at 1.54 to 1.55 Å, 1 Ti at 1.94 to 1.98 Å (P–O–Ti 145 to 160°) and 1 Rb at 3.11 to 3.23 Å. O14 has 1 P at 1.54 Å, 1 Ti at 1.97 Å (P–O–Ti 137°) and 3 Rb (1 at 3.14, 1 at 3.28 and 1 at 3.40 Å). O17 and O18 have 1 P at 1.49 to 1.50 Å and 3 Rb at 2.83 to 3.12 Å. O19 has 2 P at 1.62 and 1.63 Å (134° apart) and 2 Rb at 2.97 and 3.41 Å. The shortest Rb–P distance is 3.47 Å, Ti–Ti 3.53 Å, Rb–Rb 3.75 Å and Rb–Ti 3.82 Å.", "Formation energy: −2.618 eV per atom, from bcc Rb (space group Im-3m), ω-Ti (space group P6/mmm; PBEsol puts this form 14 meV per atom lower than hcp Ti), black P (space group Cmce; measured enthalpies usually start from red P or else from white P, which lies higher) and O₂ molecules.", "Magnetism: no moments survive from a start with parallel spins.", "Band gap (PBEsol): 2.74 eV, indirect, from Γ to a point near k = (0, 0.33, 0). The least direct gap is 2.79 eV, at Γ. Here k is in the reciprocal axes of the conventional cell."]}, "run_times": {"this_calculation": ["The learned potential PET-MAD, first guess at the structure, which DFT may not use (124 atoms): 45 s on 4 vCPUs (AMD EPYC).", "VASP, PBEsol single point, 2 runs (124 atoms): 93 min (12 k-points) and 1.8 h (4 k-points, spin-polarised, light settings) on 32 vCPUs (AMD EPYC).", "The learned potential PET-OMat, finite-difference Hessian to precondition DFT's relaxation (124 atoms): 53 s on 4 vCPUs (AMD EPYC).", "VASP, PBEsol relaxation (124 atoms, 4 k-points, 4 steps): 4.5 h on 32 vCPUs (AMD EPYC).", "VASP, PBEsol single point with band energies (124 atoms, 6 k-points, bands at 43 k-points): 7.2 h on 32 vCPUs (AMD EPYC).", "Together these used 481 vCPU-hours."]}}